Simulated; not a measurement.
{"formula": "TlBSe4", "space_group": "C2/c", "property": "band gap", "method": {"name": "HSE06, without phonons or spin–orbit coupling, but for the values that name the coupling", "program": "dft", "known_error": "In our tests on 150 semiconductors to which it gave 1 to 4 eV, HSE06 missed the measured gap by 0.3 eV on average, and was up to about 1 eV too narrow in ionic ones."}, "notes": ["HSE06's band edges were sought on its k-mesh, at points where the ground state's bands lie at or near their edges, and where its own levels pointed to a narrower gap. So a place that symmetry doesn't fix is usually taken from those bands, and is only rough.", "The change that spin–orbit coupling makes to the gap is from HSE06 made self-consistent with it.", "Coordinates of k are in the reciprocal axes of the conventional cell."], "values": {"band_gap_eV": 1.87, "gap_type": "indirect", "valence_top_at": "near k = (0.4, 0, 0.1)", "conduction_bottom_at": "zone-boundary point k = (0, 1, 0)", "least_direct_gap_eV": 2.2, "least_direct_gap_at": "near k = (0.4, 0, 0.17)", "band_gap_with_spin_orbit_eV": 1.83, "least_direct_gap_with_spin_orbit_eV": 2.13}, "structure": {"cell": {"a": 7.07, "b": 13.871, "c": 7.341, "beta": 119.54}, "sites": [["Tl", "4e", 0, 0.1534, 0.25], ["B", "4e", 0, 0.5428, 0.25], ["Se", "8f", 0.1219, 0.361, 0.9942], ["Se", "8f", 0.2392, 0.0354, 0.7107]], "relaxed_in": "r²SCAN+rVV10", "starting_structure": "a calculated one from the Alexandria database"}, "ground_state": {"method": "r²SCAN+rVV10", "program": "dft", "energy_above_hull_meV_per_atom": 18, "band_gap_eV": 1.32, "band_gap_with_spin_orbit_eV": 1.28, "magnetic_order": "none"}, "run_times": {"this_property": ["HSE06 single point with band energies, 2 runs (12 atoms): 26 s (20 k-points, bands at 3 k-points) and 39 s (60 k-points, bands at 9 k-points) on 16 vCPUs (Intel Xeon).", "HSE06+SOC single point with band energies (12 atoms, 20 k-points, bands at 3 k-points): 2.5 min on 32 vCPUs (Intel Xeon).", "Together these used 97 vCPU-minutes."]}}